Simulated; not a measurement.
{"formula": "Y2B3C2", "space_group": "Cmmm", "property": "relaxed structure and formation energy", "method": {"name": "r²SCAN", "program": "dft", "known_error": "On alloys and other crystals with few anions or none in our tests, it missed measured formation enthalpies by 0.05 eV per atom and volumes by 1.5% on average. Its competing phases and elements may have used any of our builds. Put on one zero, their energies agreed within 0.13 meV per atom in nine of ten, but about one magnetic run in fifty ended in another state."}, "notes": ["A learned potential took the relaxation's first steps, and DFT finished it. No distortion of lower symmetry was looked for, except any that an order of spins or orbitals brings, so the crystal may be unstable against one.", "The hull is built from a list of measured and predicted phases of these elements, in the same method. Most of those were relaxed by a learned potential and then loosely by DFT, which in a few left the potential's cell as it was.", "In our tests the cohesive energies of 22 transition metals missed by 0.4 eV per atom on average, and a compound carries its elements' errors in proportion.", "The states at the Fermi level are averaged over about 0.1 eV.", "A label such as B1 counts that element's sites, in the structure's order.", "The formation energy is relative to hcp Y (ferromagnetic in r²SCAN, unlike the real metal; the moments lower that metal by about 40 meV per Y atom), α-rhombohedral B and graphite.", "Our list of phases has no other structure of this formula, so none was compared."], "values": {"formation_energy_eV_per_atom": -0.607, "energy_above_hull_meV_per_atom": 3, "cohesive_energy_eV_per_atom": 6.61, "band_gap_eV": 0.0, "states_at_fermi_level_per_eV_per_atom": 0.29, "unenhanced_sommerfeld_coefficient_mJ_per_K2_per_mol_of_atoms": 0.69, "density_g_per_cm3": 4.59, "volume_Å3_per_atom": 12.1, "magnetic_order": "none", "dimensions_of_bonding": 3, "is_polar": false, "nearest_neighbours_Å": {"B–C": 1.43, "Y–C": 2.53}, "neighbours": {"Y": "4 C at 2.53 Å, 10 B (2 at 2.71, 4 at 2.73 and 4 at 3.11 Å) and 7 Y at 3.39 to 3.73 Å", "B1": "2 C at 1.43 Å (180° apart) and 8 Y at 3.11 Å", "B2": "1 C at 1.54 Å, 2 B at 1.92 Å and 6 Y (2 at 2.71 and 4 at 2.73 Å)", "C": "2 B at 1.43 and 1.54 Å (180° apart) and 4 Y at 2.53 Å"}, "lowest_mixture_of_other_formulas": [{"formula": "YB2C", "space_group": "P4_2/mbc", "share_of_atoms": 0.686, "formation_energy_eV_per_atom": -0.611, "structure_is_from": "the Materials Project"}, {"formula": "Y4B3C4", "space_group": "P-1", "share_of_atoms": 0.314, "formation_energy_eV_per_atom": -0.607, "structure_is_by_analogy": true}], "energy_above_that_mixture_meV_per_atom": 3}, "measured": ["Measured at an unlisted temperature: a = 3.405 Å, b = 13.765 Å and c = 3.631 Å (Rogl and Bourée, Journal of Alloys and Compounds 298, 160, 2000; COD 1521856). The relaxed volume is 0.4% smaller. In the measured cell, the relaxed fractional coordinates put every atom within 0.01 Å of its measured place.", "Measured: volume 12.16 Å³/atom (diffraction)."], "structure": {"cell": {"a": 3.395, "b": 13.7, "c": 3.643}, "sites": [["Y", "4i", 0, 0.1361, 0], ["B", "2c", 0.5, 0, 0.5], ["B", "4j", 0, 0.2829, 0.5], ["C", "4j", 0, 0.3953, 0.5]], "relaxed_in": "r²SCAN", "before_relaxation": {"source": "a measured one from the Crystallography Open Database", "space_group": "Cmmm", "cell": {"a": 3.405, "b": 13.765, "c": 3.631}, "sites": [["Y", "4i", 0, 0.1355, 0], ["B", "2c", 0.5, 0, 0.5], ["B", "4j", 0, 0.2825, 0.5], ["C", "4j", 0, 0.3952, 0.5]]}}, "notes_on_the_results": {"notes": ["Through its 4 C, Y shares edges with 4 Y, and corners with 4 Y (Y–C–Y 160°). That count leaves out B.", "The relaxed crystal is itself among the listed phases, one from the Materials Project, and the Materials Project or the COD lists a sample in its space group.", "No lower state came from starting with parallel or opposed spins."]}, "run_times": {"relaxation_and_ground_state": ["r²SCAN single point, 8 runs: from 7 s (7 atoms, 384 k-points, light settings) to 14 s (14 atoms, 192 k-points, spin-polarised, light settings) on 4 vCPUs (AMD EPYC), summing to 92 s.", "r²SCAN single point, 2 runs (14 atoms, 192 k-points, spin-polarised, light settings): 6 to 8 s each on 16 vCPUs (AMD EPYC).", "r²SCAN relaxation (7 atoms, 450 k-points, 5 steps): 13 s on 4 vCPUs (AMD EPYC).", "r²SCAN single point with band energies (7 atoms, 540 k-points, bands at 400 k-points): 6 s on 16 vCPUs (AMD EPYC).", "Together these used 12 vCPU-minutes."]}}